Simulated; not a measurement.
{"formula": "Li2Sc2IrPdSn2", "space_group": "P-4m2", "property": "optical response and colour of a metal", "method": {"name": "r²SCAN", "program": "dft", "known_error": "In our tests on 21 metals, its reflectance near 633 nm missed the measured one by 4 percentage points in the median, but by 19 to 28 in copper, TiN and AuAl₂, and in an earlier test by 38 in VN."}, "notes": ["The spectrum is that of independent particles, without local fields or spin–orbit coupling. The free electrons' damping isn't calculated, but taken as 0.1 eV. The transitions between bands are smeared by 0.1 eV, and their lifetimes, which would smooth peaks and dips, are left out.", "A reflectance is a flat surface's at normal incidence, and the colour is that of its mirror reflection in daylight. They and ε are means over polarisations. The film is free-standing and has that mean ε, and the sunlight is AM1.5G. The sphere is far smaller than the wavelength, and a value for a range is a mean over photon energy.", "The lowest plasmon is taken as the first energy at which ε₁ rises through zero with an ε₂ under 2, or under 5 if that zero is sharp. The strongest peak of energy loss can lie far higher."], "structure": {"cell": {"a": 4.577, "c": 6.483}, "sites": [["Li", "1a", 0, 0, 0], ["Li", "1c", 0.5, 0.5, 0.5], ["Sc", "2g", 0, 0.5, 0.2431], ["Ir", "1b", 0.5, 0.5, 0], ["Pd", "1d", 0, 0, 0.5], ["Sn", "2g", 0, 0.5, 0.7525]], "relaxed_in": "r²SCAN", "starting_structure": "a calculated one from the Open Quantum Materials Database"}, "values": {"unscreened_plasma_energy_of_free_electrons_eV": 3.11, "least_unscreened_plasma_energy_over_polarisations_eV": 2.87, "polarisation_of_plasmon_and_onset": "across c", "lowest_plasmon_eV": 1.04, "interband_onset_eV": null, "width_of_clear_window_above_plasmon_eV": 0.0, "reflectance_percent": {"450 nm": 46, "550 nm": 46, "633 nm": 42, "650 nm": 41}, "permittivity_at_633_nm": {"ε1": 20, "ε2": 8.3}, "interband_ε2": {"0.5 eV": 20, "0.75 eV": 3.0, "1 eV": 1.0, "1.25 eV": 0.56, "1.5 eV": 1.6, "2 eV": 9.6, "3 eV": 17, "5 eV": 14}, "colour_CIELAB": {"L*": 73, "a*": -2, "b*": 0, "C*": 2}, "sunlight_absorbed_by_an_opaque_piece_percent": 58, "daylight_through_a_10_nm_film_percent": 26, "width_of_hyperbolic_range_eV": 0.0, "absorption_of_a_small_sphere_in_water_um2_per_um3": {"400 to 700 nm": 7.9, "700 to 1350 nm": 6.4}, "mean_interband_ε2_from_800_to_2500_nm": 3.0}, "ground_state": {"method": "r²SCAN", "program": "dft", "energy_above_hull_meV_per_atom": 0, "magnetic_order": "none"}, "notes_on_the_results": {"notes": ["The free electrons' plasma energy is 3.11 eV (3.2 across c and 2.9 along c). The plasmon is given for light polarised across c, where the crystal conducts best. With the transitions between bands, the lowest plasmon lies at 1.04 eV, where that polarisation's ε₁ rises through zero and ε₂, with the free electrons' part, is 2.0.", "Up to 8 eV, the mean ε₂ of the transitions between bands has a local peak of 17 at 2.9 eV. For light polarised across c, the ε₂ of the transitions between bands is already over 1 at 0.3 eV, the lowest energy that is looked at, so no onset is given. But it falls under 1 higher up. Counting only energies below 5 eV, it stays there longest from 1.06 eV, and that stretch ends at 1.38 eV. It is over 1 at the plasmon, so no clear window, in which it would stay under 1, opens there.", "Between 0.5 and 5 eV, a small sphere of it in water absorbs with its most prominent peak at 0.96 eV, where its cross-section for each volume is 45 μm² per μm³ and ε is −3.2 + 2.0i. The sphere's plasmon needs ε₁ near −3.5 and a small ε₂.", "From 4.83 eV to 4.89 eV, ε₁ is negative for one polarisation and positive for another. But to count as hyperbolic it has to be larger in size than ε₂ in both, and no such range is 0.05 eV wide. Within that stretch it comes nearest at 4.85 eV, where ε is 0.42 + 14i across c and −0.63 + 15i along c."]}, "run_times": {"this_property": ["r²SCAN single point with independent-particle optics (8 atoms, 490 k-points, 245-point k-mesh for the optics, 107 bands, k·p interpolation between the k-points): 73 s on 4 vCPUs (Intel Xeon)."]}}